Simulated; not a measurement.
{"formula": "Mg2AuZn", "space_group": "P4/mmm", "property": "Bader charges", "method": {"name": "r²SCAN, with Bader's analysis of the density", "program": "our DFT code", "known_error": "In our tests on over 100 crystals, our DFT code's and VASP's mean charges of an element differed by 0.01 e in the median, and by about 0.3 e at most, in perchlorates, where our DFT code's match a calculation with all the electrons."}, "notes": ["A Bader charge is not an oxidation state: in a salt it's usually smaller, and in an alloy it also counts how the atoms share the space.", "Our own script averages the atoms' charges, and gives any maximum of the density on a bond between two like atoms of a non-metal or metalloid to those atoms.", "Electrons between the atoms, as in an electride, count as an atom's unless the density has a maximum there.", "The values leave out spin–orbit coupling."], "caution": "The crystal's structure or ground state is in some doubt; see the notes after the results.", "structure": {"cell": {"a": 3.315, "c": 6.343}, "sites": [["Mg", "2g", 0, 0, 0.2458], ["Au", "1c", 0.5, 0.5, 0], ["Zn", "1d", 0.5, 0.5, 0.5]], "relaxed_in": "r²SCAN", "starting_structure": "a calculated one from the Alexandria database"}, "values": {"mean_charges_e": {"Mg": 1.58, "Au": -1.89, "Zn": -1.28}, "mean_basin_volumes_Å3": {"Mg": 6.0, "Au": 31.0, "Zn": 26.7}}, "ground_state": {"method": "r²SCAN", "program": "our DFT code", "energy_above_hull_meV_per_atom": 57, "magnetic_order": "none"}, "notes_on_the_results": {"notes": ["The remaining notes are on the crystal's structure and ground state.", "The crystal's relaxation began in space group Pmmm with 4 atoms in the primitive cell, and ended within 0.03 Å of the higher symmetry of space group P4/mmm.", "Another structure of this formula, one built by analogy with a form of Mg₂CuZn, in space group Cmcm, lies 51 meV per atom below the crystal."]}, "run_times": {"this_property": ["Our DFT code, r²SCAN single point with Bader charges (4 atoms, 3,060 k-points): 39 s on 4 vCPUs (Intel Xeon)."]}}